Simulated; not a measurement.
{"formula": "CaZnSi", "space_group": "P6_3/mmc", "property": "Seebeck coefficient against doping and temperature", "of": {"carriers": "electrons"}, "method": {"name": "Boltzmann equation at a constant relaxation time, on r²SCAN's bands with spin–orbit coupling", "program": "The DFT code and BoltzTraP2 26.3.1", "known_error": "In our tests on six undoped semimetals at 300 K, it had the wrong sign in four, and missed the measured coefficients by 9 to 177 μV/K. In later tests with the DFT code on ScAs and WSi₂, whose bands overlap by over 1 eV, it had the right signs, and missed their small coefficients by up to 7 μV/K. Our only test on a doped crystal whose bands overlap by over 0.1 eV in r²SCAN was Cu₃SbSe₄, which is really a semiconductor, and there it missed measured coefficients by up to 340 μV/K. Our checks add no k-points between the lines that a note describes, so a value can occasionally be off by several times what they show, above all where many bands cross near an edge, as in a supercell."}, "notes": ["Each mass is that of one parabolic band with as many electrons and the same conductivity or Seebeck coefficient. Those are of the electrons alone, and count the undoped crystal's own among them.", "The values without an axis are for grains of all orientations side by side.", "While one sign of carrier conducts, the coefficient depends on how the relaxation time changes with energy, and not on its length. The second set of values has scattering in proportion to the density of states, which in doped crystals missed measurements by more, nearly always falling short, and sometimes had the wrong sign. Among undoped semimetals it had the measured sign in CoSi, NbP, NbAs, TaAs and ScAs, but on r²SCAN's bands not in Fe₂VAl.", "Doping only moves the Fermi level in the static crystal's bands, which is crude at 10²¹ per cm³. Phonon drag and polarons are left out, and whether the crystal can be so doped or so heated isn't calculated."], "caution": "Some of these results are doubtful; see the notes after them.", "structure": {"cell": {"a": 4.195, "c": 8.285}, "sites": [["Ca", "2a", 0, 0, 0], ["Zn", "2c", "1/3", "2/3", 0.25], ["Si", "2d", "1/3", "2/3", 0.75]], "relaxed_in": "r²SCAN", "starting_structure": "a calculated one from the Materials Project"}, "values": {"net_doping_per_cm3": [1e+18, 1e+19, 1e+20, 1e+21], "seebeck_coefficient_microvolt_per_K": {"300 K": [-20, -20, -24, -40], "600 K": [-25, -26, -33, -67], "900 K": [-24, -25, -33, -76]}, "seebeck_coefficient_with_scattering_by_density_of_states_microvolt_per_K": {"300 K": [77, 76, 67, 16], "600 K": [88, 89, 92, 68], "900 K": [72, 73, 77, 85]}, "seebeck_coefficient_by_axis_microvolt_per_K": {"a": {"300 K": [-2, -2, -5, -26], "600 K": [2, 1, -4, -45], "900 K": [6, 5, -1, -50]}, "c": {"300 K": [-88, -88, -85, -63], "600 K": [-135, -135, -135, -108], "900 K": [-156, -156, -156, -133]}}, "conductivity_over_relaxation_time_1e18_per_ohm_m_s": {"300 K": [48, 48, 50, 73], "600 K": [53, 53, 54, 75], "900 K": [60, 61, 61, 78]}, "conductivity_over_relaxation_time_by_axis_1e18_per_ohm_m_s": {"a": {"300 K": [57, 57, 57, 68], "600 K": [64, 64, 63, 73], "900 K": [74, 74, 73, 80]}, "c": {"300 K": [30, 30, 35, 81], "600 K": [31, 32, 36, 78], "900 K": [34, 35, 38, 75]}}, "undoped_seebeck_coefficient_microvolt_per_K": {"300 K": -20, "600 K": -25, "900 K": -24}, "undoped_seebeck_coefficient_with_scattering_by_density_of_states_microvolt_per_K": {"300 K": 77, "600 K": 88, "900 K": 72}, "undoped_seebeck_coefficient_by_axis_microvolt_per_K": {"a": {"300 K": -2, "600 K": 2, "900 K": 6}, "c": {"300 K": -88, "600 K": -135, "900 K": -156}}, "undoped_conductivity_over_relaxation_time_1e18_per_ohm_m_s": {"300 K": 48, "600 K": 53, "900 K": 60}, "undoped_conductivity_over_relaxation_time_by_axis_1e18_per_ohm_m_s": {"a": {"300 K": 57, "600 K": 64, "900 K": 74}, "c": {"300 K": 30, "600 K": 31, "900 K": 34}}, "undoped_carriers_of_each_sign_per_cm3": {"300 K": 2.9e+20, "600 K": 3.4e+20, "900 K": 4.2e+20}, "fermi_level_above_the_conduction_band_bottom_eV": {"300 K": [0.06, 0.06, 0.08, 0.16], "600 K": [0.04, 0.04, 0.05, 0.14], "900 K": [0.0, 0.0, 0.02, 0.11]}, "conductivity_mass_in_electron_masses": {"300 K": [0.6, 0.6, 0.61, 0.67], "600 K": [0.65, 0.65, 0.65, 0.69], "900 K": [0.69, 0.69, 0.7, 0.72]}, "seebeck_mass_in_electron_masses": {"300 K": [2.3, 2.3, 2.3, 2.8], "600 K": [2.6, 2.6, 2.7, 3.0], "900 K": [2.8, 2.8, 2.8, 2.9]}, "highest_power_factor_over_relaxation_time_1e10_W_per_m_K2_s": {"300 K": 11, "600 K": 34, "900 K": 45}, "doping_at_that_power_factor_per_cm3": {"300 K": 1e+21, "600 K": 1e+21, "900 K": 1e+21}, "seebeck_coefficient_at_that_power_factor_microvolt_per_K": {"300 K": -40, "600 K": -67, "900 K": -76}, "overlap_of_these_bands_eV": 0.5}, "ground_state": {"method": "r²SCAN", "program": "dft", "energy_above_hull_meV_per_atom": 0, "magnetic_order": "none"}, "notes_on_the_results": {"notes": ["The undoped crystal's own electrons and holes change the coefficient by 10 μV/K or more up to 10²¹ per cm³ at 300 K, up to 10²¹ at 600 K and up to 10²¹ at 900 K, and the second set's often at heavier doping and lower temperature too. Those values hang on the overlap, and on giving electrons and holes the same relaxation time. r²SCAN can close a real gap. HSE06 gives these bands no gap.", "The bands have an overlap of 0.50 eV, against an overlap of 0.48 eV without spin–orbit coupling. A narrow gap or an overlap can change much with the method, and these results with it.", "Within 0.3 eV of their bottom, the conduction bands have minima at a point near k = (0.5, 0, 0.33) (6 valleys) and at M (3 valleys, 0.22 eV higher). Here k is in the reciprocal axes of the conventional cell. Valleys with a barrier of under 15 meV between them count as one. Where two bands cross, the interpolation can make the crossing look like a valley.", "The sums count the calculated bands' states within 1.2 eV of the band edges, with BoltzTraP2's limit on the Fermi function's argument (fd._FD_XMAX) set to 60. For the second set, our script finds the mean squared velocity at each energy in bins of 0.005 meV, on up to eight randomly shifted k-meshes.", "BoltzTraP2 interpolated the bands from 3,512 k-points that symmetry leaves distinct, and misses further points near the edges by about 1 meV. The crystal's lattice planes lie up to 8.3 Å apart, so each k-point near a band edge was put on a line of 20 across the zone, at right angles to those planes. As a check, the sums were repeated with lines of half as many, and with a Fourier series that is smoother from one line to the next, and on a coarser mesh of the interpolated bands, each time with other random shifts. That changes the given tables of Seebeck coefficients and conductivities by 5% or less, with a coefficient's size taken as at least 86 μV/K and at most 500.", "If the real crystal has a gap, even HSE06 may leave it too narrow or closed, since the structure was relaxed without one, which can move the bonds that set it.", "The undoped values hang on the overlap, and the coefficient above all on the assumption that electrons and holes have the same relaxation time. At 300, 600 and 900 K the two sets disagree even in its sign, so the bands alone don't settle it.", "The highest power factor is sought among the dopings of 10¹⁷ to 10²¹ per cm³ that give the coefficient the carriers' own sign, and leave the Fermi level within 0.5 eV of the overlap. At 300, 600 and 900 K it is still rising at one of those limits. At 300, 600 and 900 K its coefficient is under 100 μV/K in size, so the carriers' own conduction of heat would leave a poor thermoelectric.", "The remaining notes are on the crystal's structure and ground state.", "Learned potentials relaxed some other structures of this formula and put them higher, and DFT didn't calculate them, so one may still be lower."]}, "run_times": {"this_property": ["r²SCAN+SOC single point with band energies, 4 runs (6 atoms, 500 k-points): from 9 s (bands at 36 k-points) to 22 s (bands at 242 k-points) on 16 vCPUs (AMD EPYC), summing to 72 s.", "r²SCAN+SOC single point with band energies, 12 runs (6 atoms, 500 k-points): from 40 s to 2.6 min (both of those: bands at 238 k-points) on 4 vCPUs (Intel Xeon), summing to 20 min.", "BoltzTraP2, band interpolation and Boltzmann transport, 3 runs (6 atoms, 9 bands): from 4.4 min (2,912 irreducible k-points) to 5.9 min (3,512 irreducible k-points) on 16 vCPUs (AMD EPYC), summing to 16 min.", "BoltzTraP2, band interpolation and Boltzmann transport (6 atoms, 9 bands, 3,512 irreducible k-points): 3.3 min on 4 vCPUs (AMD EPYC).", "BoltzTraP2, band interpolation and search for valleys (6 atoms, 9 bands, 671 irreducible k-points): 37 s on 4 vCPUs (AMD EPYC).", "Together these used 6.1 vCPU-hours."]}}